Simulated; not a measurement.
{"formula": "WMo3Te2S6", "space_group": "P-6m2", "property": "phonon spectrum", "method": {"name": "harmonic phonons by finite displacements in r²SCAN+rVV10", "program": "The DFT code for the forces and phonopy 4.13 for the interpolation, with our own scripts for the force constants and sums", "known_error": "In our tests on crystals that r²SCAN makes metals without moments, the entropy at 298 K was typically 2% from the measured one and at worst 13% too low (13 crystals), the highest optical frequency at Γ, without any longitudinal shift, typically 4% and at worst 14% (14), and the zone's boundary wasn't tested."}, "notes": ["The force constants are from frozen waves at 4 distinct wavevectors, on a superlattice that is at least 6 Å across. The softest waves were calculated again with more k-points.", "The electrons are smeared by 0.15 eV, which weakens any anomaly that comes from the Fermi surface.", "The sums over the modes are given whether or not the crystal survives to each temperature, and leave out anharmonicity, thermal expansion and the electrons' part.", "The k-points can move a metal's low modes far: in our tests a denser mesh raised one by half in one metal, and made a large imaginary one real in another.", "An instability that the Fermi surface causes between the calculated wavevectors could be missed, as could a weak one to a uniform strain.", "The Debye temperature is that of a Debye spectrum with the same mean frequency, and can lie far from the usual one, which rests on the sound waves.", "The dispersion's lines are in the reciprocal axes of the conventional cell, and run from Γ up to the wave that doubles the primitive cell. A point with * is interpolated, which is least sure for the lowest branches, and can make a real mode imaginary. On a superlattice under 10 Å across, a low mode with * can be off by half or more, as one was in our test of HfVGe.", "The values leave out spin–orbit coupling."], "caution": "Some of these results are doubtful; see the notes after them.", "values": {"has_imaginary_modes": null, "highest_frequency_cm-1": 457, "optical_frequencies_at_gamma_cm-1": [17, 17, 23, 23, 28, 28, 28, 38, 48, 118, 118, 175, 235, 235, 277, 277, 277, 277, 288, 288, 293, 343, 343, 370, 370, 370, 370, 402, 404, 419, 426, 457, 457], "frequencies_at_zone_boundary_cm-1": {"A": [9, 9, 11, 11, 16, 18, 26, 26, 26, 26, 44, 46, 118, 118, 175, 235, 235, 277, 277, 277, 277, 288, 288, 293, 343, 343, 370, 370, 370, 370, 402, 403, 419, 426, 457, 457], "M": [92, 96, 126, 134, 138, 141, 151, 151, 168, 168, 168, 172, 195, 222, 222, 245, 256, 273, 295, 295, 310, 318, 319, 326, 334, 345, 345, 346, 346, 355, 358, 369, 369, 395, 395, 402], "L": [92, 96, 126, 134, 138, 141, 151, 151, 168, 168, 168, 172, 195, 222, 222, 245, 256, 273, 295, 295, 310, 318, 319, 326, 334, 345, 345, 346, 346, 355, 358, 369, 369, 395, 395, 402]}, "dispersion_cm-1": {"(ζ, 0, 0)": {"ζ = 0": [0, 0, 0, 17, 17, 23, 23, 28, 28, 28, 38, 48, 118, 118, 175, 235, 235, 277, 277, 277, 277, 288, 288, 293, 343, 343, 370, 370, 370, 370, 402, 404, 419, 426, 457, 457], "ζ = 1/4*": [68, 84, 86, 87, 94, 102, 103, 103, 104, 125, 130, 156, 156, 158, 165, 240, 251, 282, 286, 286, 299, 305, 305, 317, 335, 349, 354, 354, 360, 360, 390, 403, 403, 411, 416, 416], "ζ = 1/2": [92, 96, 126, 134, 138, 141, 151, 151, 168, 168, 168, 172, 195, 222, 222, 245, 256, 273, 295, 295, 310, 318, 319, 326, 334, 345, 345, 346, 346, 355, 358, 369, 369, 395, 395, 402]}, "(ζ, ζ, 0)": {"ζ = 0": [0, 0, 0, 17, 17, 23, 23, 28, 28, 28, 38, 48, 118, 118, 175, 235, 235, 277, 277, 277, 277, 288, 288, 293, 343, 343, 370, 370, 370, 370, 402, 404, 419, 426, 457, 457], "ζ = 1/3*": [82, 139, 141, 144, 153, 165, 168, 172, 177, 178, 178, 216, 216, 216, 216, 247, 258, 270, 307, 308, 312, 312, 317, 318, 324, 327, 332, 346, 349, 349, 350, 358, 358, 393, 393, 398], "ζ = 1/2": [92, 96, 126, 134, 138, 141, 151, 151, 168, 168, 168, 172, 195, 222, 222, 245, 256, 273, 295, 295, 310, 318, 319, 326, 334, 345, 345, 346, 346, 355, 358, 369, 369, 395, 395, 402]}, "(0, 0, ζ)": {"ζ = 0": [0, 0, 0, 17, 17, 23, 23, 28, 28, 28, 38, 48, 118, 118, 175, 235, 235, 277, 277, 277, 277, 288, 288, 293, 343, 343, 370, 370, 370, 370, 402, 404, 419, 426, 457, 457], "ζ = 1/4*": [5, 5, 9, 14, 14, 24, 24, 25, 28, 28, 41, 48, 118, 118, 175, 235, 235, 277, 277, 277, 277, 288, 288, 293, 343, 343, 370, 370, 370, 370, 402, 404, 419, 426, 457, 457], "ζ = 1/2": [9, 9, 11, 11, 16, 18, 26, 26, 26, 26, 44, 46, 118, 118, 175, 235, 235, 277, 277, 277, 277, 288, 288, 293, 343, 343, 370, 370, 370, 370, 402, 403, 419, 426, 457, 457]}}, "density_of_states": {"bin_width_cm-1": 25, "percent_of_modes": [0, 1, 3, 6, 6, 9, 10, 4, 3, 3, 4, 7, 9, 12, 10, 6, 6, 1, 0]}, "mean_frequency_cm-1": 252, "mean_frequency_by_element_cm-1": {"W": 166, "Mo": 225, "Te": 148, "S": 315}, "debye_temperature_of_the_mean_frequency_K": 484, "widest_gap_cm-1": 13, "branch_groups": [{"branches": 15, "range_cm-1": [0, 222], "kinetic_energy_percent": {"Te": 35, "Mo": 32, "S": 17, "W": 16}}, {"branches": 2, "range_cm-1": [235, 258], "kinetic_energy_percent": {"Mo": 72, "Te": 28}}, {"branches": 19, "range_cm-1": [270, 457], "kinetic_energy_percent": {"S": 81, "Mo": 15}}], "zero_point_energy_meV_per_atom": 46.9, "vibrational_free_energy_meV_per_atom": {"50 K": 47, "100 K": 45, "200 K": 32, "298 K": 11, "600 K": -95, "1000 K": -293}, "vibrational_entropy_J_per_K_mol_atoms": {"50 K": 1.8, "100 K": 6.6, "200 K": 16.8, "298 K": 24.9, "600 K": 41.1, "1000 K": 53.6}, "isochoric_heat_capacity_J_per_K_mol_atoms": {"50 K": 3.9, "100 K": 10.5, "200 K": 18.7, "298 K": 21.7, "600 K": 24.1, "1000 K": 24.6}, "isochoric_specific_heat_at_298_K_J_per_g_K": 0.283, "mean_on_site_force_constant_N_per_m": {"W": 397, "Mo": 344, "Te": 189, "S": 201}, "rms_displacement_along_one_axis_at_298_K_Å": null, "rms_displacement_along_one_axis_at_0_K_Å": null, "rms_displacement_by_axis_at_298_K_Å": null}, "structure": {"cell": {"a": 3.254, "c": 25.834}, "sites": [["W", "1a", 0, 0, 0], ["Mo", "1b", 0, 0, 0.5], ["Mo", "2h", "1/3", "2/3", 0.2387], ["Te", "2h", "1/3", "2/3", 0.4259], ["S", "2g", 0, 0, 0.1795], ["S", "2g", 0, 0, 0.2979], ["S", "2h", "1/3", "2/3", 0.0594]], "relaxed_in": "r²SCAN+rVV10", "starting_structure": "a calculated one from the Alexandria database"}, "ground_state": {"method": "r²SCAN+rVV10", "program": "dft", "energy_above_hull_meV_per_atom": 63, "magnetic_order": "none"}, "notes_on_the_results": {"notes": ["The zone's boundary is listed only where a wave doubles the cell. The softest mode there has 51% of its kinetic energy on Te, 37% on Mo and 12% on S, and moves the atoms mostly perpendicular to c.", "A mode at Γ or on the zone's boundary is too soft, beside the calculation's noise, to be sure of its frequency or that it's real, so the displacements are unsettled and may be far off, and the sums at 50 to 200 K are less sure than the rest.", "It's calculated as a metal, without LO–TO splitting, so if the real crystal has a gap, the top of each band of modes may be too low.", "The remaining notes are on the crystal's structure and ground state.", "The ground state's bands, in r²SCAN+rVV10, touch or overlap only slightly, and that functional can close a real gap."]}, "run_times": {"this_property": ["r²SCAN+rVV10 single point (12 atoms, 384 k-points): 39 s on 4 vCPUs (AMD EPYC).", "r²SCAN+rVV10 single point, 51 runs: from 25 s (12 atoms, 1,600 k-points) to 7.2 min (24 atoms, 800 k-points) on 16 vCPUs, summing to 73 min.", "phonopy, phonon spectrum and thermal properties from given force constants (12 atoms): 2 s on 4 vCPUs (Intel Xeon).", "phonopy, phonon density of states from given force constants (12 atoms): 1 s on 4 vCPUs (Intel Xeon).", "phonopy, phonon dispersion from given force constants (12 atoms): 1 s on 4 vCPUs (Intel Xeon).", "Together these used 20 vCPU-hours."]}}